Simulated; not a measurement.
{"material": "amorphous SiO₂/largely crystalline HfO₂ with an oxide layer of 50% Hg and 50% Zr", "family": "dipole layers between amorphous silica and largely crystalline hafnia", "design": {"dopant": "Zr", "codopant": "Hg", "share": 50}, "added_cations_1e14_per_cm2": {"Hg": 3.63, "Zr": 3.63}, "method": "Learned potentials made this structure. NEP89 quenched the two films, and PET-MAD relaxed them, and then, with every mass set to 25 u, melted the middle of the stack at 5000 K, held it at 3200 K for 4.5 ps, cooled it to 1400 K in 9 ps and then to 100 K, and relaxed it. r²SCAN at 500 eV (PAW, Γ point, dipole correction) then relaxed it for up to 12 steps, towards 0.12 eV/Å. Atoms tagged 0 stayed where the potentials put them, and those tagged 2 moved as one body. The undoped stacks' and crystalline oxides' values were calculated beforehand in the DFT code, with the same PAW files. A threshold shift is the vacuum step of a blank, which is the same stack with a layer of HfO₂, less this stack's.", "check_against_measurements": "This method missed its check: for six elements, differences between mean shifts were 0.32 V off, where 0.25 was allowed and predicting no change gives 0.44. That supports a large change's direction, and not its size. The other quantities are unchecked. No measured shift was compared for Hg. No measured shift was compared for Zr.", "limits": "There is no silicon channel, gate metal or fixed charge, and the layer was put at the interface by hand. The potentials have no explicit long-range electrostatics. PET-MAD's energies favour large dipoles more than r²SCAN's do, so it probably exaggerates differences between layers. The slab's free faces can set its gap. The melt's height is fixed by an assumed volume for each oxide, which the added thickness mostly repeats.", "note": "This is one small glass. Its step scatters from glass to glass by 0.6 to 1.2 V, depending on the layer, so only the mean of many is a prediction. A state's shares are as the DFT code divides it among the atoms, and another division would give other shares.", "zero_of_the_shifts": "The blank only adds HfO₂ to HfO₂, which should shift nothing, yet its vacuum step lies 0.26 ± 0.05 V from that of the stack with no layer, for an unknown cause. So the zero of these shifts is unsure by about that much, and those from the blank were mostly more negative than the measured ones.", "left_out_of_the_mean_because": "the gap was under 0.2 eV", "r2SCAN": {"vacuum_step_hafnia_less_silica_eV": -1.428, "slab_gap_eV": 0.148, "highest_filled_state_shares": {"O": 0.72, "Si": 0.0, "Hf": 0.02, "Hg": 0.24, "Zr": 0.02}, "lowest_empty_state_shares": {"O": 0.7, "Si": 0.0, "Hf": 0.02, "Hg": 0.27, "Zr": 0.01}, "threshold_shift_V": 0.337, "largest_force_left_eV_per_angstrom": 0.39, "dopants": {"Hg": {"effective_coordination_number": 2.54, "oxygen_bond_angstrom": 2.157, "share_of_its_oxygens_on_Si": 0.18, "share_of_its_oxygens_on_Hf": 0.45}, "Zr": {"effective_coordination_number": 4.59, "oxygen_bond_angstrom": 2.035, "share_of_its_oxygens_on_Si": 0.18, "share_of_its_oxygens_on_Hf": 0.53}}, "Si_O_Si_bridges": 46, "oxygens_on_one_Si": 4, "O_O_bonds": 0}, "structure_from_the_learned_potentials": {"cell_angstrom": [10.5, 10.5, 29.0], "elements": "O O O Si O O Si Si O O O O O O Si O O Si Si O O O Si O O Si Si Si Si O O O Si Si O O O O O O O O O Si O Si O O O O O O Si Si Si O Si O Si O Si O O Si O Si Si O O O O O O O Hf Hf O O O Hf O O O Hf O Hf Hf O O O O Hf O Hf O O Hf O Hf O Hf O O Hf O Hf O O O O O O Hf O O O O Hf Hf Hf O O O O O Hf O Hf O O O Hf Hf Hf O O Hf O Hf O O O O O Hg O O Zr O Hg O O O O Zr Zr Hg O O Zr Hg O O O", "tags": "01010100010011000111100111110000001010000111001100110011100000001111001121211112211112222111111121111222212212222111221122211112121121122122112111111111111111111111", "positions_angstrom": [[1.491, 1.993, 8.673], [2.343, 4.36, 9.987], [9.067, 2.102, 5.167], [4.58, 9.194, 11.61], [9.126, 8.83, 7.324], [2.699, 6.096, 12.168], [10.117, 4.784, 8.048], [3.852, 3.66, 6.336], [1.049, 8.034, 7.391], [4.47, 8.524, 10.146], [8.272, 7.332, 5.324], [5.706, 0.946, 7.894], [7.563, 2.324, 9.411], [0.301, 10.17, 8.816], [5.2, 6.271, 6.95], [8.322, 10.027, 5.129], [3.523, 3.583, 7.896], [0.703, 0.969, 9.671], [1.991, 5.718, 10.75], [0.48, 5.437, 11.205], [8.893, 9.152, 11.566], [2.605, 4.09, 5.423], [10.39, 8.672, 8.327], [1.698, 0.578, 10.902], [8.929, 6.587, 11.82], [8.868, 3.005, 10.125], [7.493, 9.97, 11.456], [9.6, 5.092, 12.03], [1.323, 4.971, 5.798], [8.034, 4.657, 5.52], [4.728, 7.453, 5.944], [4.507, 6.543, 8.398], [7.152, 0.854, 8.645], [3.943, 8.838, 6.24], [2.352, 6.99, 9.731], [4.949, 4.838, 6.246], [9.672, 4.321, 9.49], [9.481, 3.463, 7.344], [6.614, 1.457, 5.448], [8.233, 0.871, 7.426], [0.058, 4.29, 5.058], [7.241, 10.274, 9.838], [2.814, 2.155, 12.773], [3.636, 7.749, 9.031], [1.112, 4.947, 7.426], [1.286, 8.006, 5.779], [9.928, 1.769, 10.278], [3.625, 2.206, 10.188], [4.82, 10.1, 5.814], [6.773, 6.34, 7.211], [8.636, 3.816, 11.523], [10.138, 7.838, 9.712], [9.26, 3.594, 5.727], [5.319, 1.043, 6.303], [2.712, 3.032, 9.155], [2.361, 7.377, 14.541], [3.088, 1.305, 11.436], [9.29, 6.03, 7.409], [9.034, 8.709, 5.7], [0.013, 8.662, 5.05], [8.076, 6.075, 6.328], [2.578, 8.879, 5.39], [1.52, 6.485, 5.301], [8.101, 0.973, 5.803], [6.196, 9.035, 11.936], [2.238, 7.501, 12.92], [9.856, 7.86, 11.359], [0.755, 7.957, 12.266], [3.565, 8.89, 7.819], [4.25, 2.17, 5.907], [4.301, 0.269, 11.61], [7.575, 0.722, 12.465], [6.868, 5.378, 23.243], [7.112, 0.664, 15.948], [4.156, 5.615, 23.343], [4.474, 9.306, 19.575], [3.029, 2.839, 17.552], [0.212, 10.152, 19.92], [10.471, 7.277, 20.141], [4.273, 1.712, 23.382], [8.18, 0.263, 23.385], [2.803, 0.532, 19.477], [8.231, 6.91, 18.732], [9.02, 8.681, 19.468], [8.221, 4.486, 17.272], [6.938, 7.305, 22.557], [1.374, 3.571, 21.774], [5.235, 7.328, 23.776], [10.454, 3.495, 23.362], [0.13, 8.468, 17.717], [4.846, 7.288, 19.413], [1.272, 3.72, 17.964], [2.706, 5.56, 17.95], [1.404, 10.25, 18.091], [8.33, 1.249, 21.039], [4.808, 7.397, 16.468], [9.531, 9.086, 23.178], [2.458, 6.508, 20.392], [4.025, 5.357, 19.492], [2.73, 8.642, 18.411], [9.643, 1.48, 19.376], [7.997, 8.063, 23.95], [8.283, 6.188, 21.412], [9.146, 5.115, 22.937], [5.664, 1.962, 21.95], [4.024, 2.09, 19.01], [2.687, 2.122, 22.301], [4.867, 5.402, 21.528], [0.636, 1.617, 17.98], [2.302, 5.028, 22.78], [2.951, 0.004, 23.542], [8.456, 9.019, 21.468], [6.358, 3.884, 21.795], [7.577, 3.242, 14.748], [3.268, 9.384, 21.268], [2.472, 3.705, 19.998], [10.23, 6.775, 23.423], [4.146, 8.942, 23.012], [6.266, 7.242, 17.892], [6.775, 0.342, 17.894], [4.604, 3.662, 23.857], [5.464, 0.023, 23.503], [7.991, 3.302, 22.841], [5.131, 3.562, 19.889], [7.578, 4.159, 20.166], [9.276, 5.385, 19.609], [5.572, 2.137, 17.683], [9.358, 1.807, 22.72], [0.199, 5.582, 18.178], [0.179, 0.357, 23.33], [5.623, 5.305, 18.075], [6.795, 3.631, 18.346], [6.8, 0.122, 21.877], [1.468, 7.036, 18.688], [8.811, 10.259, 18.237], [2.85, 7.355, 23.238], [1.66, 0.226, 21.809], [4.816, 9.978, 17.571], [1.266, 6.833, 22.031], [5.771, 8.776, 21.609], [0.349, 1.832, 21.248], [0.012, 5.083, 21.376], [0.808, 8.802, 22.146], [5.585, 0.525, 19.903], [3.672, 5.664, 15.195], [7.451, 8.243, 16.548], [7.912, 1.96, 18.497], [3.734, 9.073, 16.052], [4.711, 9.685, 14.516], [5.633, 4.015, 15.014], [9.924, 4.685, 13.524], [6.757, 8.977, 19.028], [9.913, 1.976, 14.809], [9.388, 6.468, 15.45], [9.348, 4.428, 15.479], [8.149, 1.26, 14.392], [6.672, 9.133, 14.508], [10.125, 3.477, 19.339], [8.852, 9.595, 14.576], [9.326, 8.272, 16.029], [1.161, 2.069, 13.882], [2.0, 10.106, 16.21], [3.4, 8.543, 12.477], [0.633, 3.946, 16.113]]}, "structure_after_r2SCAN": {"cell_angstrom": [10.5, 10.5, 29.0], "elements": "O O O Si O O Si Si O O O O O O Si O O Si Si O O O Si O O Si Si Si Si O O O Si Si O O O O O O O O O Si O Si O O O O O O Si Si Si O Si O Si O Si O O Si O Si Si O O O O O O O Hf Hf O O O Hf O O O Hf O Hf Hf O O O O Hf O Hf O O Hf O Hf O Hf O O Hf O Hf O O O O O O Hf O O O O Hf Hf Hf O O O O O Hf O Hf O O O Hf Hf Hf O O Hf O Hf O O O O O Hg O O Zr O Hg O O O O Zr Zr Hg O O Zr Hg O O O", "tags": "01010100010011000111100111110000001010000111001100110011100000001111001121211112211112222111111121111222212212222111221122211112121121122122112111111111111111111111", "positions_angstrom": [[1.491, 1.993, 8.673], [2.308, 4.36, 9.984], [9.067, 2.102, 5.167], [4.553, 9.202, 11.534], [9.126, 8.83, 7.324], [2.654, 6.092, 12.174], [10.117, 4.784, 8.048], [3.852, 3.66, 6.336], [1.049, 8.034, 7.391], [4.54, 8.52, 10.09], [8.272, 7.332, 5.324], [5.706, 0.946, 7.894], [7.569, 2.29, 9.446], [0.326, 10.144, 8.869], [5.2, 6.271, 6.95], [8.322, 10.027, 5.129], [3.523, 3.583, 7.896], [0.73, 0.965, 9.685], [1.975, 5.728, 10.735], [0.455, 5.458, 11.187], [8.868, 9.145, 11.518], [2.605, 4.09, 5.423], [10.39, 8.672, 8.327], [1.73, 0.627, 10.931], [8.853, 6.58, 11.713], [8.888, 2.976, 10.127], [7.488, 9.961, 11.359], [9.561, 5.12, 11.974], [1.323, 4.971, 5.798], [8.034, 4.657, 5.52], [4.728, 7.453, 5.944], [4.507, 6.543, 8.398], [7.152, 0.854, 8.645], [3.943, 8.838, 6.24], [2.361, 7.009, 9.738], [4.949, 4.838, 6.246], [9.678, 4.296, 9.492], [9.481, 3.463, 7.344], [6.614, 1.457, 5.448], [8.233, 0.871, 7.426], [0.058, 4.29, 5.058], [7.217, 10.199, 9.762], [2.936, 2.185, 12.785], [3.643, 7.748, 9.014], [1.112, 4.947, 7.426], [1.286, 8.006, 5.779], [9.942, 1.742, 10.295], [3.645, 2.24, 10.174], [4.82, 10.1, 5.814], [6.773, 6.34, 7.211], [8.667, 3.772, 11.542], [10.113, 7.797, 9.67], [9.26, 3.594, 5.727], [5.319, 1.043, 6.303], [2.705, 3.042, 9.145], [2.286, 7.507, 14.455], [3.136, 1.342, 11.424], [9.29, 6.03, 7.409], [9.034, 8.709, 5.7], [0.013, 8.662, 5.05], [8.076, 6.075, 6.328], [2.578, 8.879, 5.39], [1.52, 6.485, 5.301], [8.101, 0.973, 5.803], [6.181, 9.046, 11.936], [2.177, 7.526, 12.846], [9.812, 7.843, 11.291], [0.696, 7.96, 12.199], [3.565, 8.89, 7.819], [4.25, 2.17, 5.907], [4.341, 0.281, 11.548], [7.555, 0.796, 12.257], [6.547, 5.407, 22.912], [6.831, 0.826, 15.524], [3.835, 5.644, 23.012], [4.145, 9.358, 19.268], [2.876, 3.062, 17.152], [-0.086, 10.216, 19.545], [10.146, 7.302, 19.783], [3.952, 1.741, 23.052], [7.859, 0.292, 23.054], [2.608, 0.533, 18.974], [7.986, 7.047, 18.267], [8.752, 8.773, 19.196], [8.034, 4.563, 17.189], [6.617, 7.334, 22.226], [1.053, 3.6, 21.443], [4.914, 7.357, 23.445], [10.133, 3.524, 23.032], [-0.027, 8.514, 17.376], [4.589, 7.352, 19.117], [1.023, 3.746, 17.72], [2.459, 5.653, 17.626], [1.149, 10.297, 17.715], [8.033, 1.259, 20.68], [4.605, 7.179, 16.036], [9.21, 9.114, 22.847], [2.168, 6.544, 20.051], [3.792, 5.428, 19.22], [2.467, 8.65, 18.023], [9.379, 1.565, 19.051], [7.676, 8.092, 23.619], [7.962, 6.217, 21.081], [8.826, 5.144, 22.606], [5.342, 1.991, 21.619], [3.772, 2.148, 18.639], [2.366, 2.151, 21.97], [4.546, 5.431, 21.197], [0.438, 1.697, 17.691], [1.981, 5.057, 22.449], [2.63, 0.033, 23.211], [8.134, 9.048, 21.137], [6.037, 3.913, 21.464], [7.679, 3.411, 14.555], [2.927, 9.456, 20.923], [2.205, 3.725, 19.625], [9.909, 6.804, 23.092], [3.825, 8.971, 22.682], [5.98, 7.409, 17.626], [6.537, 0.266, 17.49], [4.283, 3.691, 23.526], [5.143, 0.052, 23.172], [7.67, 3.331, 22.51], [4.869, 3.589, 19.545], [7.31, 4.148, 19.855], [8.926, 5.431, 19.235], [5.304, 2.096, 17.316], [9.037, 1.836, 22.389], [-0.072, 5.596, 17.809], [-0.142, 0.386, 22.999], [5.43, 5.387, 17.832], [6.532, 3.613, 18.062], [6.479, 0.151, 21.546], [1.154, 7.09, 18.366], [8.623, 10.179, 17.653], [2.528, 7.384, 22.908], [1.339, 0.255, 21.478], [4.766, 9.512, 17.234], [0.945, 6.862, 21.7], [5.45, 8.805, 21.279], [0.041, 1.861, 20.915], [-0.304, 5.116, 21.028], [0.487, 8.83, 21.815], [5.239, 0.586, 19.443], [3.522, 5.263, 15.7], [6.983, 8.635, 16.273], [7.655, 1.916, 18.12], [3.354, 8.89, 15.669], [4.392, 9.785, 14.346], [5.629, 3.853, 14.826], [9.85, 4.846, 13.51], [6.664, 9.088, 18.874], [9.96, 1.767, 14.642], [9.018, 6.75, 15.349], [9.232, 4.761, 15.419], [8.142, 1.378, 14.129], [6.412, 9.333, 14.241], [9.863, 3.522, 19.051], [8.701, 9.788, 14.381], [8.962, 8.577, 15.946], [1.245, 1.964, 13.828], [1.835, 10.212, 15.878], [3.327, 8.544, 12.318], [0.503, 3.99, 15.821]]}, "run_times": ["melt and quench of 2 cells with the learned potential PET-MAD, 64 runs (164 atoms): 2,432 to 6,068 s each on 4 vCPUs (AMD EPYC, Intel Xeon).", "r²SCAN relaxation, 117 runs (164 atoms): 139 to 2,108 s each on 16 vCPUs (AMD EPYC, Intel Xeon).", "HSE06 single point, 2 runs (164 atoms): 415 to 482 s each on 16 vCPUs (AMD EPYC)."]}